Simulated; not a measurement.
{"material": "amorphous Zr₅₈N₃₄Pd₈", "nominal_atomic_percent": {"N": 34.0, "Pd": 8.0, "Zr": 58.0}, "how_its_cells_were_made": "The learned potential PET-MAD-S 1.6 cooled 6 melts of about 100 atoms (starting temperature 3600 to 3900 K) at 83 to 770 K/ps, with its pressure corrected to DFT's, to 45% of their starting temperature, and then to 300 K in a few ps. VASP, in r²SCAN at one k-point, without spin, then relaxed each glass's atoms and volume at 0 K. Springs keep nitrogen atoms from pairing while a cell is hot, so a real melt might lose that nitrogen as gas. So fast a quench leaves more disorder than a real glass has, and the composition may really crystallise or unmix.", "cell": "Number 4 of 6. One cell's values scatter about the glass's.", "atoms_in_the_cell": {"N": 34, "Pd": 8, "Zr": 58}, "structure": {"method": "A learned potential's quench, relaxed in r²SCAN by VASP.", "cubic_cell_side_angstrom": 11.677, "positions_angstrom": {"N": [[9.19, 11.31, 8.2], [11.59, 9.67, 8.33], [3.97, 7.47, 1.25], [5.67, 11.55, 5.14], [5.4, 2.81, 6.47], [3.53, 0.25, 1.44], [8.43, 3.21, 6.04], [3.27, 4.56, 0.54], [0.8, 1.93, 10.16], [1.46, 0.77, 7.76], [10.66, 8.44, 5.56], [0.07, 7.46, 0.25], [4.17, 5.55, 3.38], [9.97, 0.78, 5.33], [2.44, 9.53, 3.14], [6.52, 4.91, 4.7], [10.86, 4.4, 0.06], [5.91, 9.51, 0.39], [7.58, 0.51, 3.17], [8.36, 9.94, 5.67], [9.66, 6.84, 8.32], [7.44, 8.65, 8.21], [8.61, 10.19, 11.02], [6.43, 5.64, 11.07], [11.21, 2.99, 6.43], [0.25, 0.04, 1.9], [9.02, 6.71, 1.85], [2.36, 11.12, 5.42], [8.59, 9.65, 2.34], [3.04, 4.71, 5.76], [9.47, 3.78, 2.57], [5.37, 8.78, 3.35], [4.17, 7.84, 5.58], [7.84, 7.58, 4.21]], "Pd": [[2.45, 2.38, 3.99], [8.0, 3.49, 9.43], [0.89, 6.64, 3.89], [6.28, 2.23, 11.64], [4.62, 10.83, 8.37], [10.38, 5.85, 5.09], [1.29, 5.52, 8.74], [3.11, 9.66, 10.46]], "Zr": [[5.18, 5.25, 1.58], [4.03, 0.99, 6.1], [7.07, 10.14, 4.08], [5.29, 7.47, 11.3], [2.31, 4.67, 2.58], [11.42, 2.42, 1.99], [10.78, 6.13, 10.25], [2.3, 6.66, 0.22], [1.49, 0.44, 0.07], [2.87, 1.44, 9.29], [0.61, 0.92, 5.82], [11.42, 0.13, 9.07], [3.73, 4.03, 7.57], [4.71, 3.8, 4.54], [2.09, 0.01, 3.13], [8.26, 5.18, 0.35], [8.23, 2.16, 1.88], [5.87, 1.94, 8.55], [7.06, 1.63, 5.24], [4.8, 0.03, 11.22], [8.22, 0.48, 9.97], [8.23, 5.35, 3.47], [0.91, 9.32, 4.82], [4.21, 9.78, 1.68], [9.48, 9.17, 9.12], [5.4, 8.05, 7.43], [1.98, 10.33, 7.53], [3.63, 2.4, 1.03], [0.64, 2.95, 8.21], [0.64, 9.16, 1.8], [9.38, 1.65, 7.29], [10.33, 2.66, 10.59], [9.79, 4.78, 7.49], [8.45, 7.8, 6.39], [11.1, 5.84, 1.69], [9.99, 2.95, 4.59], [0.56, 9.02, 10.39], [10.23, 10.47, 6.44], [10.33, 11.34, 0.34], [6.88, 4.43, 6.72], [9.56, 8.37, 0.4], [7.01, 7.97, 2.07], [3.37, 7.52, 3.26], [6.71, 9.54, 10.07], [9.99, 11.58, 3.37], [5.28, 0.83, 2.96], [3.23, 7.19, 9.15], [5.89, 6.92, 4.64], [4.82, 4.4, 10.42], [7.58, 6.5, 9.28], [1.38, 3.78, 11.26], [11.5, 7.69, 7.39], [7.11, 10.79, 7.15], [7.39, 10.94, 1.12], [1.03, 4.22, 5.43], [4.16, 9.94, 4.97], [2.63, 6.77, 6.28], [9.79, 8.26, 3.57]]}}, "density": {"method": "The volume that VASP's r²SCAN gave after the learned potential's quench.", "known_error": "Against 31 measured amorphous metals it was 3% high on average, and its root-mean-square error in a change was 9%.", "g_per_cm3": 6.9}, "resistivity": {"method": "Calculated by the Kubo–Greenwood formula, in r²SCAN without spin, by our plane-wave PAW DFT code, at 500 eV on a shifted 3×3×3 mesh. The formula's delta function is broadened to a half-width of 0.1 eV at 1/e of its height. The conductivity is averaged over the axes. The structure is VASP's relaxed one, with no thermal motion, so the temperature enters only by the Fermi function. Spin–orbit coupling, localisation beyond the cell, and a real sample's impurities, voids and surfaces are left out.", "known_error": "It narrowly missed our bar on 93 measured amorphous metals with under 40% of Mn, Fe and Co. It was about 10% low on average, and the root-mean-square error of the logarithm was 26% (32% among films), against 53% for one constant. By a split made afterwards, the 71 that are based on transition metals give 21% against 28%, with 83% of clearly different pairs in the right order, where our bar is 85%. All ten that measure over 300 µΩ cm came out at 0.4 to 0.7 of that. Only one of the 93 held nitrogen, and none was a boride or phosphide of an early transition metal.", "cautions": ["Some of these results are doubtful; see the notes after them."], "at_300_k_microohm_cm": 267.0, "at_other_broadenings_microohm_cm": {"0.05 eV": 267.0, "0.2 eV": 252.0, "0.4 eV": 238.0}, "notes_on_the_results": {"cautions": ["In this cell, the program found no broadening at which the conductivity is level at 300 K.", "The ten checked alloys that were calculated at over 200 µΩ cm came out at 0.5 to 1.4 of their measured values, and mostly too low."]}}, "density_of_states": {"method": "Our sums over the same levels, in r²SCAN without spin, by our plane-wave PAW DFT code, each broadened by exp(−x²/s²) with s = 0.15 eV, and counting both spins.", "known_error": "It wasn't checked against measurements. A measured Sommerfeld coefficient is larger than the bare one, by the electrons' coupling to vibrations and spins.", "at_the_fermi_level_per_ev_and_atom": 0.51}, "run_times": ["r²SCAN ground state and Kubo–Greenwood sums in our DFT code (100 atoms): 194 s on 16 vCPUs (AMD EPYC)."]}